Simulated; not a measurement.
{"formula": "Sr3CdBr6Cl2", "space_group": "C2/m", "property": "relaxed structure and formation energy", "method": {"name": "r²SCAN+rVV10", "program": "dft"}, "notes": ["A learned potential took the relaxation's first steps, and DFT finished it. No distortion of lower symmetry was looked for, except any that an order of spins or orbitals brings, so the crystal may be unstable against one.", "The hull is built from a list of measured and predicted phases of these elements, in the same method. Most of those were relaxed by a learned potential and then loosely by DFT, which in a few left the potential's cell as it was.", "A label such as Sr1 counts that element's sites, in the structure's order.", "Our list of phases has no other structure of this formula, so none was compared.", "The gap of a halide in r²SCAN+rVV10 is typically 25 to 35% too narrow, by our tests."], "structure": {"cell": {"a": 14.651, "b": 8.621, "c": 6.403, "beta": 93.37}, "sites": [["Sr", "2a", 0, 0, 0], ["Sr", "4f", 0.25, 0.25, 0.5], ["Cd", "2d", 0, 0.5, 0.5], ["Br", "4i", 0.3517, 0, 0.7492], ["Br", "8j", 0.0816, 0.2641, 0.7507], ["Cl", "4i", 0.1698, 0, 0.2526]], "relaxed_in": "r²SCAN+rVV10", "before_relaxation": {"source": "a calculated one from the Alexandria database", "space_group": "C2/m", "cell": {"a": 14.868, "b": 8.74, "c": 6.618, "beta": 93.84}, "sites": [["Sr", "2a", 0, 0, 0], ["Sr", "4f", 0.25, 0.25, 0.5], ["Cd", "2d", 0, 0.5, 0.5], ["Br", "4i", 0.3528, 0, 0.739], ["Br", "8j", 0.0828, 0.2613, 0.7478], ["Cl", "4i", 0.1672, 0, 0.2611]]}}, "values": {"formation_energy_eV_per_atom": -2.135, "energy_above_hull_meV_per_atom": 89, "cohesive_energy_eV_per_atom": 3.69, "band_gap_eV": 3.72, "gap_is_direct": true, "least_direct_gap_eV": 3.72, "density_g_per_cm3": 3.81, "volume_Å3_per_atom": 33.64, "magnetic_order": "none", "dimensions_of_bonding": 3, "is_polar": false, "nearest_neighbours_Å": {"Cd–Br": 2.77, "Sr–Cl": 2.88}, "neighbours": {"Sr1": "2 Cl at 2.89 Å and 4 Br at 3.06 Å [SrCl₂Br₄ octahedron, angles 84 to 96°]", "Sr2": "2 Cl at 2.88 Å and 4 Br at 3.02 Å [SrCl₂Br₄ octahedron, angles 82 to 98°]", "Cd": "6 Br (2 at 2.77 and 4 at 2.81 Å) [CdBr₆ octahedron]", "Br1": "1 Cd at 2.77 Å and 2 Sr at 3.02 Å", "Br2": "1 Cd at 2.81 Å and 2 Sr at 3.02 and 3.06 Å", "Cl": "3 Sr (2 at 2.88 and 1 at 2.89 Å)"}, "lowest_mixture_of_other_formulas": [{"formula": "SrBrCl", "space_group": "Pnma", "share_of_atoms": 0.5, "formation_energy_eV_per_atom": -2.713, "structure_is_from": "our own calculations"}, {"formula": "CdBr2", "space_group": "P6_3mc", "share_of_atoms": 0.25, "formation_energy_eV_per_atom": -1.048, "structure_is_from": "the Materials Project"}, {"formula": "SrBr2", "space_group": "P4/n", "share_of_atoms": 0.25, "formation_energy_eV_per_atom": -2.424, "structure_is_from": "the Materials Project"}], "energy_above_that_mixture_meV_per_atom": 89}, "notes_on_the_results": {"notes": ["Through its 4 Br and 2 Cl, Sr1 shares corners with 8 Sr (Sr–Cl/Br–Sr 127 to 128°) and 4 Cd. Through its 4 Br and 2 Cl, Sr2 shares edges with 2 Sr and 2 Cd, and corners with 4 Sr (Sr–Cl/Br–Sr 127 to 128°). Through its 6 Br, Cd shares edges with 4 Sr, and corners with 4 Sr.", "The formation energy is relative to fcc Sr (ferromagnetic in r²SCAN+rVV10, unlike the real metal; the moments lower that metal by about 8 meV per Sr atom), hcp Cd, solid Br₂ and Cl₂ molecules.", "No moments survive from a start with parallel spins.", "The band gap is direct, at Γ."], "on_the_method": {"known_error": "On compounds with a large volume per atom in our tests, it missed measured formation enthalpies by 0.06 eV per atom and volumes by 1.7% on average. Its competing phases and elements may have used any of our builds. Put on one zero, their energies agreed within 0.13 meV per atom in nine of ten, but about one magnetic run in fifty ended in another state."}}, "run_times": {"relaxation_and_ground_state": ["The learned potential PET-MAD, first guess at the structure, which DFT may not use (12 atoms): 10 s on 4 vCPUs (AMD EPYC).", "r²SCAN+rVV10 single point (12 atoms, 24 k-points, spin-polarised): 16 s on 4 vCPUs (Intel Xeon).", "r²SCAN+rVV10 single point (12 atoms, 96 k-points): 4 s on 16 vCPUs (AMD EPYC).", "r²SCAN+rVV10 relaxation (12 atoms, 24 k-points, 5 steps): 18 s on 16 vCPUs (Intel Xeon).", "r²SCAN+rVV10 single point with band energies (12 atoms, 24 k-points, bands at 62 k-points): 12 s on 16 vCPUs (Intel Xeon).", "r²SCAN+rVV10 single point with band energies (12 atoms, 24 k-points, bands at 10 k-points): 13 s on 4 vCPUs (Intel Xeon).", "Together these used 12 vCPU-minutes."]}}